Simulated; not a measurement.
{"formula": "Cr3Ni12In", "space_group": "P4/mmm", "property": "relaxed structure and formation energy", "method": {"name": "r²SCAN", "program": "dft", "known_error": "On magnetic metals in our tests, it missed measured formation enthalpies by 0.08 eV per atom and volumes by 2% on average. Its competing phases and elements may have used any of our builds. Put on one zero, their energies agreed within 0.13 meV per atom in nine of ten, but about one magnetic run in fifty ended in another state."}, "notes": ["The hull is built from a list of measured and predicted phases of these elements, in the same method. Most of those were relaxed by a learned potential and then loosely by DFT, which in a few left the potential's cell as it was.", "In our tests the cohesive energies of 22 transition metals missed by 0.4 eV per atom on average, and a compound carries its elements' errors in proportion.", "The states at the Fermi level are averaged over about 0.1 eV.", "A label such as Cr1 counts that element's sites, in the structure's order.", "Our list of phases has no other structure of this formula, so none was compared.", "r²SCAN puts the magnetic metals Cr, Fe and Co too low in energy beside many of their compounds, so one that has been made can seem unstable, most of all where that element is among its competing phases. In our tests, the formation energies of CoSb, Co₂P, Zr₂Co, HfCo₂, FeGe, FeSi and Cr₃Si lay about 0.1 to 0.2 eV per atom above measured ones, but those of Pt's alloys with Cr or Fe (CrPt₃, FePt, FePt₃ and Fe₃Pt) lay about as far below.", "r²SCAN can give a metal moments that are too large, or that the real one lacks, and can choose the wrong order."], "caution": "Some of these results are doubtful; see the notes after them.", "values": {"formation_energy_eV_per_atom": 0.01, "energy_above_hull_meV_per_atom": 38, "cohesive_energy_eV_per_atom": 4.28, "band_gap_eV": 0.0, "states_at_fermi_level_per_eV_per_atom": 0.98, "unenhanced_sommerfeld_coefficient_mJ_per_K2_per_mol_of_atoms": 2.3, "density_g_per_cm3": 8.9, "volume_Å3_per_atom": 11.37, "magnetic_order": "ferrimagnetic", "kind_of_order_is_decided_in_this_method": false, "net_moment_μB_per_formula_unit": 5.73, "dimensions_of_bonding": 3, "is_polar": false, "nearest_neighbours_Å": {"Cr–Ni": 2.47, "Ni–Ni": 2.47, "Ni–In": 2.53}, "neighbours": {"Cr1 and Cr2": "12 Ni at 2.47 to 2.53 Å [cuboctahedron]", "Ni1 and Ni3": "8 Ni at 2.47 to 2.50 Å and 4 Cr at 2.53 Å [cuboctahedron]", "Ni2": "4 In at 2.53 Å and 8 Ni at 2.64 Å [cuboctahedron]", "Ni4": "8 Ni (2 at 2.49, 2 at 2.50 and 4 at 2.53 Å) and 4 Cr (2 at 2.49 and 2 at 2.50 Å) [cuboctahedron]", "Ni5": "2 Cr at 2.47 Å, 8 Ni (2 at 2.47, 4 at 2.53 and 2 at 2.64 Å) and 2 In at 2.64 Å [cuboctahedron]", "In": "12 Ni (4 at 2.53 and 8 at 2.64 Å) [cuboctahedron]"}, "shortest_distances_of_other_pairs_Å": {"Cr–Cr": 3.48, "In–In": 3.57, "Cr–In": 3.65}, "lowest_mixture_of_other_formulas": [{"formula": "Ni", "share_of_atoms": 0.688}, {"formula": "Cr", "share_of_atoms": 0.188}, {"formula": "NiIn", "space_group": "P6/mmm", "share_of_atoms": 0.125, "formation_energy_eV_per_atom": -0.222, "structure_is_from": "the Materials Project"}], "energy_above_that_mixture_meV_per_atom": 38}, "structure": {"cell": {"a": 3.573, "c": 14.255}, "sites": [["Cr", "1a", 0, 0, 0], ["Cr", "2g", 0, 0, 0.2439], ["Ni", "1c", 0.5, 0.5, 0], ["Ni", "1d", 0.5, 0.5, 0.5], ["Ni", "2h", 0.5, 0.5, 0.2437], ["Ni", "4i", 0, 0.5, 0.1223], ["Ni", "4i", 0, 0.5, 0.3638], ["In", "1b", 0, 0, 0.5]], "relaxed_in": "r²SCAN", "before_relaxation": {"source": "a guess, made by putting other elements into a known structure and scaling its cell", "space_group": "P4/mmm", "cell": {"a": 3.582, "c": 14.354}, "sites": [["Cr", "1a", 0, 0, 0], ["Cr", "2g", 0, 0, 0.2492], ["Ni", "1c", 0.5, 0.5, 0], ["Ni", "1d", 0.5, 0.5, 0.5], ["Ni", "2h", 0.5, 0.5, 0.2504], ["Ni", "4i", 0, 0.5, 0.125], ["Ni", "4i", 0, 0.5, 0.3749], ["In", "1b", 0, 0, 0.5]]}}, "notes_on_the_results": {"notes": ["DFT reaches this structure both by itself and after a learned potential has taken the relaxation's first steps. No distortion of lower symmetry was looked for, except any that an order of spins or orbitals brings, so the crystal may be unstable against one.", "The formation energy is relative to antiferromagnetic bcc Cr, ferromagnetic fcc Ni and tetragonal In.", "The magnetic order is undecided, since the lowest states are too close to rank with confidence."]}, "run_times": {"relaxation_and_ground_state": ["The learned potential PET-OMat, first guess at the structure, which DFT may not use (16 atoms): 9 s on 4 vCPUs (AMD EPYC).", "r²SCAN single point, 8 runs (16 atoms): from 10 s (196 k-points, light settings) to 50 s (196 k-points, spin-polarised, light settings) on 4 vCPUs (AMD EPYC), summing to 3.1 min.", "r²SCAN single point, 15 runs (spin-polarised): from 20 s (32 atoms, 98 k-points, light settings) to 4.5 min (64 atoms, 64 k-points, light settings) on 16 vCPUs, summing to 17 min.", "r²SCAN relaxation, 2 runs (16 atoms, spin-polarised): 21 s (98 k-points, 6 steps) and 42 s (256 k-points, 5 steps) on 16 vCPUs.", "r²SCAN single point with band energies (16 atoms, 1,352 k-points, bands at 141 k-points, spin-polarised): 2.0 min on 16 vCPUs (Intel Xeon).", "Together these used 5.6 vCPU-hours."]}}